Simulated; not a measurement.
{"material": "amorphous SiO₂/largely crystalline HfO₂ with an oxide layer of 50% Nd and 50% Sc, at 3.6×10¹⁴ cations/cm²", "family": "thinner and thicker dipole layers between amorphous silica and largely crystalline hafnia", "design": {"dopant": "Sc", "codopant": "Nd", "share": 50, "cations": 4}, "added_cations_1e14_per_cm2": {"Nd": 1.81, "Sc": 1.81}, "method": "Learned potentials made this structure. NEP89 quenched the two films, and PET-MAD relaxed them, and then, with every mass set to 25 u, melted the middle of the stack at 5000 K, held it at 3200 K for 4.5 ps, cooled it to 1400 K in 9 ps and then to 100 K, and relaxed it. r²SCAN in our DFT code at 500 eV (PAW, Γ point, dipole correction) then relaxed it for up to 12 steps, towards 0.12 eV/Å. Atoms tagged 0 stayed where the potentials put them, and those tagged 2 moved as one body. The undoped stacks' and crystalline oxides' values were calculated beforehand in our DFT code, with the same PAW files. A threshold shift is the vacuum step of a blank, which is the same stack with a layer of HfO₂, less this stack's. The learned potential is poor for open 4f shells, so it melted La in place of Nd, and only the DFT relaxation tells the two apart. There Nd is trivalent, with its 4f electrons held in the core, so their levels are left out of the gap. The blank's layer has as many cations as this one. What HSE06 adds to the blank is taken from a blank with eight. No cell was tested for whether bonds still join the silica to the hafnia.", "check_against_measurements": "At this dose the method failed its check. With La, Al and Y, mean shifts from the blank were 0.165 V off, where predicting no shift gives 0.166, though the three came out in the measured order. From the stack with no layer, which wasn't the check's zero, they were 0.05 V off. The measured values were interpolated or scaled from other doses, and the other elements and quantities are unchecked at this one. No measured shift was compared for Nd. Measured with Sc alone, in other stacks: −0.05 V for a whole film of its oxide, with fixed charge taken out (Adachi et al., ECS Transactions 11(4), 157, 2007).", "limits": "There is no silicon channel, gate metal or fixed charge, and the layer was put at the interface by hand. The potentials have no explicit long-range electrostatics. PET-MAD's energies favour large dipoles more than r²SCAN's do, so it probably exaggerates differences between layers. The slab's free faces can set its gap. The melt's height is fixed by an assumed volume for each oxide, which the added thickness mostly repeats.", "note": "This is one small glass. Its step scatters from glass to glass by 0.6 to 1.2 V, depending on the layer, so only the mean of many is a prediction. A state's shares are as our DFT code divides it among the atoms, and another division would give other shares.", "caution": "Some of these results are doubtful; see the notes after them.", "zero_of_the_shifts": "The blank only adds HfO₂ to HfO₂, which should shift nothing, yet its vacuum step lies 0.21 ± 0.05 V from that of the stack with no layer, for an unknown cause. So the zero of these shifts is unsure by about that much, and those from the blank were mostly more negative than the measured ones.", "threshold_shift_of_all_cells_V": {"mean": -0.239, "standard_error": 0.07, "cells": 127, "mean_from_the_stack_with_no_layer": -0.028}, "r2SCAN": {"vacuum_step_hafnia_less_silica_eV": -0.256, "slab_gap_eV": 3.579, "highest_filled_state_shares": {"Si": 0.0, "O": 0.95, "Hf": 0.04, "Sc": 0.0, "Nd": 0.0}, "lowest_empty_state_shares": {"Si": 0.02, "O": 0.24, "Hf": 0.1, "Sc": 0.64, "Nd": 0.0}, "threshold_shift_V": -1.322, "largest_force_left_eV_per_angstrom": 0.141, "dopants": {"Nd": {"effective_coordination_number": 4.87, "oxygen_bond_angstrom": 2.33, "share_of_its_oxygens_on_Si": 0.75, "share_of_its_oxygens_on_Hf": 0.42}, "Sc": {"effective_coordination_number": 4.57, "oxygen_bond_angstrom": 2.091, "share_of_its_oxygens_on_Si": 0.33, "share_of_its_oxygens_on_Hf": 0.67}}, "Si_O_Si_bridges": 42, "oxygens_on_one_Si": 11, "O_O_bonds": 0}, "structure_from_the_learned_potentials": {"cell_angstrom": [10.5, 10.5, 28.0], "elements": "Si O O O O Si O Si O O O O O O O O Si O O O O Si Si O Si Si Si Si O O O O O O O O O Si O O O Si Si O O O Si O Si Si Si Si O O Si O O O O O O O Si Si O O Si Si O Si O O O O O O O Hf O O O O O O Hf Hf Hf Hf Hf Hf Hf O O Hf Hf Hf Hf Hf Hf Hf Hf Hf Hf O O O O O Hf O O O Hf O O Hf O O O O O O O O O O O O O Hf O O Hf O O O O O Hf O O O O O O Sc Sc O Nd O Nd O O O", "tags": "0000011001100101111111111000100010000001101111100111010010010100111111102211121211121211122221211111122122122111212211122212221222112222111221121111111111", "positions_angstrom": [[9.438, 1.567, 7.44], [3.667, 6.087, 7.599], [10.252, 8.343, 5.819], [7.912, 2.169, 7.593], [0.241, 3.894, 8.721], [0.4, 4.778, 12.588], [6.218, 1.729, 15.274], [0.986, 3.529, 7.348], [6.335, 0.138, 7.354], [6.288, 5.367, 11.82], [5.158, 9.989, 13.404], [3.45, 8.221, 9.123], [4.907, 9.695, 5.462], [1.352, 1.797, 10.93], [9.073, 8.654, 8.319], [3.245, 1.46, 12.88], [2.947, 4.21, 14.092], [7.22, 0.679, 10.789], [1.474, 5.958, 9.935], [8.034, 1.27, 13.161], [0.718, 6.339, 12.791], [6.207, 6.765, 10.908], [7.464, 2.174, 14.382], [10.081, 8.187, 10.715], [0.093, 5.207, 9.676], [6.342, 1.71, 7.71], [2.511, 9.424, 8.532], [1.383, 8.343, 6.023], [1.967, 8.315, 15.344], [2.467, 2.821, 7.47], [5.47, 8.047, 7.403], [5.261, 2.635, 6.893], [10.216, 4.311, 13.979], [9.355, 0.16, 6.659], [1.267, 4.969, 6.674], [10.402, 2.577, 6.584], [9.43, 6.233, 9.059], [3.481, 10.419, 5.874], [10.253, 1.352, 8.834], [1.582, 10.085, 9.72], [5.248, 6.464, 9.636], [2.72, 5.62, 6.353], [3.926, 0.005, 12.426], [10.154, 4.533, 11.174], [5.727, 1.94, 9.171], [5.542, 7.886, 11.875], [1.779, 2.056, 12.466], [7.583, 8.795, 6.074], [6.082, 9.27, 6.539], [5.794, 1.411, 10.658], [6.217, 8.722, 13.143], [9.037, 7.678, 9.638], [2.229, 6.995, 5.589], [9.724, 0.264, 11.243], [9.071, 9.065, 6.73], [2.196, 9.582, 5.304], [0.614, 1.6, 13.434], [1.453, 8.596, 7.629], [3.56, 4.339, 5.686], [5.62, 2.727, 11.587], [3.37, 10.364, 7.515], [7.562, 7.398, 10.317], [4.518, 7.212, 8.412], [3.714, 2.834, 6.373], [7.668, 9.315, 12.59], [1.91, 3.796, 12.625], [8.234, 0.212, 11.962], [5.791, 3.982, 12.559], [2.735, 9.473, 12.584], [0.389, 0.719, 10.176], [4.598, 0.353, 10.975], [3.457, 1.497, 5.443], [0.409, 9.986, 20.669], [3.914, 2.213, 20.878], [2.166, 6.079, 18.835], [1.206, 0.942, 16.124], [7.454, 8.954, 17.103], [7.412, 0.74, 22.258], [5.698, 3.576, 19.024], [7.408, 9.986, 20.671], [9.148, 3.71, 19.059], [3.996, 6.555, 17.099], [2.185, 3.572, 19.004], [5.66, 7.147, 22.689], [7.466, 4.874, 18.522], [3.912, 0.739, 22.257], [2.341, 2.447, 17.262], [7.572, 10.258, 18.601], [2.221, 7.602, 17.438], [2.16, 8.578, 21.154], [9.161, 3.331, 21.174], [9.159, 4.705, 22.643], [2.162, 1.89, 22.693], [9.197, 7.657, 17.24], [5.661, 8.577, 21.154], [0.353, 10.316, 18.597], [0.167, 2.537, 15.164], [5.626, 2.491, 17.086], [5.702, 7.632, 17.43], [3.974, 5.073, 18.613], [3.954, 10.334, 18.531], [7.41, 5.997, 22.268], [3.91, 5.997, 22.268], [5.569, 8.892, 19.006], [9.16, 7.146, 22.689], [5.659, 9.951, 22.621], [9.141, 8.86, 19.086], [2.158, 4.705, 22.642], [5.662, 3.329, 21.174], [3.863, 1.117, 16.779], [9.213, 6.135, 18.548], [3.985, 3.71, 17.082], [0.41, 5.996, 22.267], [7.01, 3.932, 16.788], [3.909, 4.737, 20.689], [0.412, 0.74, 22.257], [2.126, 0.903, 18.657], [7.009, 3.626, 13.61], [0.383, 8.875, 17.262], [0.41, 4.738, 20.687], [5.66, 4.705, 22.642], [7.411, 4.739, 20.688], [2.302, 8.874, 19.03], [0.411, 2.215, 20.878], [9.164, 9.95, 22.622], [2.159, 7.146, 22.687], [2.524, 5.632, 14.572], [3.911, 7.461, 20.872], [0.41, 7.46, 20.87], [9.161, 8.576, 21.154], [5.749, 6.167, 18.849], [0.57, 3.51, 16.937], [2.163, 3.329, 21.174], [9.162, 1.889, 22.696], [7.41, 7.46, 20.871], [7.413, 2.215, 20.879], [8.742, 2.406, 15.314], [5.87, 0.897, 18.364], [0.381, 4.862, 18.512], [5.664, 1.89, 22.696], [2.162, 9.952, 22.622], [9.35, 7.166, 15.234], [9.192, 0.824, 18.259], [3.906, 9.985, 20.669], [6.394, 7.7, 14.361], [2.695, 10.134, 15.457], [0.848, 6.721, 14.857], [7.324, 6.47, 16.933], [1.708, 7.787, 11.236], [3.862, 9.088, 16.937], [7.667, 5.778, 14.799], [0.653, 6.314, 16.88], [4.455, 4.198, 13.457], [2.404, 3.026, 15.032]]}, "structure_after_r2SCAN": {"cell_angstrom": [10.5, 10.5, 28.0], "elements": "Si O O O O Si O Si O O O O O O O O Si O O O O Si Si O Si Si Si Si O O O O O O O O O Si O O O Si Si O O O Si O Si Si Si Si O O Si O O O O O O O Si Si O O Si Si O Si O O O O O O O Hf O O O O O O Hf Hf Hf Hf Hf Hf Hf O O Hf Hf Hf Hf Hf Hf Hf Hf Hf Hf O O O O O Hf O O O Hf O O Hf O O O O O O O O O O O O O Hf O O Hf O O O O O Hf O O O O O O Sc Sc O Nd O Nd O O O", "tags": "0000011001100101111111111000100010000001101111100111010010010100111111102211121211121211122221211111122122122111212211122212221222112222111221121111111111", "positions_angstrom": [[9.438, 1.567, 7.44], [3.667, 6.087, 7.599], [10.252, 8.343, 5.819], [7.912, 2.169, 7.593], [0.241, 3.894, 8.721], [0.72, 4.903, 12.572], [6.642, 2.211, 15.045], [0.986, 3.529, 7.348], [6.335, 0.138, 7.354], [6.618, 5.468, 11.628], [5.209, 10.046, 13.457], [3.45, 8.221, 9.123], [4.907, 9.695, 5.462], [1.51, 1.854, 10.922], [9.073, 8.654, 8.319], [3.349, 1.309, 12.89], [3.392, 4.437, 13.873], [7.521, 0.739, 10.661], [1.536, 6.016, 9.698], [8.36, 1.523, 12.994], [1.098, 6.457, 12.693], [6.291, 6.891, 10.9], [7.966, 2.496, 14.214], [10.021, 8.183, 10.746], [0.15, 5.242, 9.64], [6.342, 1.71, 7.71], [2.511, 9.424, 8.532], [1.383, 8.343, 6.023], [2.792, 8.957, 15.052], [2.467, 2.821, 7.47], [5.47, 8.047, 7.403], [5.261, 2.635, 6.893], [10.554, 4.491, 13.978], [9.355, 0.16, 6.659], [1.267, 4.969, 6.674], [10.402, 2.577, 6.584], [9.43, 6.233, 9.059], [3.481, 10.419, 5.874], [10.253, 1.352, 8.834], [1.607, 10.128, 9.676], [5.225, 6.57, 9.711], [2.72, 5.62, 6.353], [4.1, -0.062, 12.267], [10.374, 4.654, 11.205], [5.813, 2.017, 9.181], [5.791, 7.896, 12.073], [1.979, 2.144, 12.453], [7.583, 8.795, 6.074], [6.082, 9.27, 6.539], [6.106, 1.503, 10.649], [6.407, 8.868, 13.258], [9.038, 7.692, 9.616], [2.229, 6.995, 5.589], [9.962, 0.276, 11.285], [9.071, 9.065, 6.73], [2.196, 9.582, 5.304], [0.87, 1.837, 13.52], [1.453, 8.596, 7.629], [3.56, 4.339, 5.686], [6.116, 2.794, 11.603], [3.37, 10.364, 7.515], [7.524, 7.591, 10.18], [4.518, 7.212, 8.412], [3.714, 2.834, 6.373], [7.785, 9.533, 12.639], [2.227, 3.895, 12.513], [8.457, 0.336, 11.926], [6.273, 4.127, 12.473], [3.041, 9.32, 12.039], [0.506, 0.804, 10.162], [4.928, 0.449, 10.986], [3.457, 1.497, 5.443], [1.249, 10.766, 20.35], [4.754, 2.992, 20.559], [2.986, 6.838, 18.585], [1.879, 1.384, 16.207], [8.281, 9.635, 16.736], [8.252, 1.519, 21.939], [6.521, 4.316, 18.691], [8.248, 10.765, 20.352], [9.941, 4.449, 18.745], [4.774, 7.209, 16.762], [3.002, 4.35, 18.704], [6.5, 7.926, 22.37], [8.267, 5.593, 18.227], [4.752, 1.518, 21.938], [3.076, 3.091, 17.084], [8.41, 10.951, 18.254], [3.035, 8.275, 17.144], [3.0, 9.357, 20.835], [10.001, 4.11, 20.855], [9.999, 5.484, 22.324], [3.002, 2.669, 22.374], [9.95, 8.337, 16.907], [6.501, 9.356, 20.835], [1.218, 10.99, 18.208], [0.605, 2.796, 15.292], [6.36, 3.182, 16.829], [6.499, 8.306, 17.007], [4.764, 5.794, 18.286], [4.792, 11.016, 18.257], [8.25, 6.776, 21.949], [4.75, 6.776, 21.949], [6.418, 9.6, 18.642], [10.0, 7.925, 22.37], [6.499, 10.73, 22.302], [9.945, 9.602, 18.756], [2.998, 5.484, 22.324], [6.502, 4.108, 20.856], [4.59, 1.775, 16.576], [10.057, 6.865, 18.247], [4.722, 4.366, 16.772], [1.25, 6.775, 21.948], [7.81, 4.59, 16.423], [4.748, 5.516, 20.37], [1.251, 1.519, 21.938], [2.967, 1.646, 18.534], [7.587, 3.984, 13.46], [1.185, 9.413, 16.987], [1.249, 5.517, 20.368], [6.5, 5.484, 22.323], [8.251, 5.518, 20.369], [3.128, 9.622, 18.688], [1.251, 2.994, 20.559], [10.003, 10.729, 22.303], [2.999, 7.925, 22.368], [3.082, 5.922, 14.225], [4.751, 8.24, 20.553], [1.25, 8.239, 20.551], [10.001, 9.355, 20.835], [6.54, 6.885, 18.493], [1.247, 4.065, 16.757], [3.002, 4.108, 20.855], [10.002, 2.668, 22.377], [8.25, 8.239, 20.552], [8.252, 2.994, 20.56], [9.188, 2.504, 15.243], [6.698, 1.617, 18.072], [1.195, 5.575, 18.217], [6.503, 2.668, 22.377], [3.002, 10.731, 22.303], [10.13, 7.64, 14.954], [10.034, 1.51, 17.831], [4.746, 10.764, 20.35], [6.744, 8.045, 14.594], [3.576, 10.786, 15.254], [1.656, 7.308, 14.604], [8.164, 7.098, 16.677], [1.676, 7.826, 10.998], [4.701, 9.753, 16.631], [8.428, 6.153, 14.67], [1.57, 6.863, 16.542], [4.884, 4.275, 13.273], [2.904, 3.294, 14.875]]}, "notes_on_the_results": {"known_limit": "Where our DFT code holds a lanthanide's 4f shell in the core, it uses pslibrary's PAW files with an added f projector. That projector was set by agreement with VASP, so a repeat in VASP isn't wholly independent. "}, "run_times": ["melt and quench of 2 cells with the learned potential PET-MAD, 64 runs (154 atoms): 2,997 to 4,966 s each on 4 vCPUs (AMD EPYC, Intel Xeon).", "r²SCAN relaxation in our DFT code, 128 runs (154 atoms): 98 to 805 s each on 16 vCPUs (AMD EPYC, Intel Xeon).", "HSE06 single point in our DFT code, 4 runs (154 atoms): 372 to 585 s each on 16 vCPUs (AMD EPYC)."]}